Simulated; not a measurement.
{"formula": "C12H17AlK4O18", "space_group": "P-1", "property": "orbital make-up of the electronic states", "method": {"name": "r²SCAN+rVV10, with Löwdin's projections of the states", "program": "our DFT code", "known_error": "In our tests on 61 crystals, our DFT code and VASP agreed within 0.05 eV on a centre and 1 point on a share nine times in ten, but another choice of orbitals often changes a share by 10 to 60% of itself, and typically moves a centre by 0.1 eV, or by 0.3 for an early metal's d and 0.7 for a metal's p."}, "notes": ["Our DFT code projects the states on free atoms' orbitals, made orthogonal by Löwdin's method, and our own script averages over energy, so counts and shares are approximate.", "A shell's centre is the mean energy of the middle 80% of its filled states, over all its element's atoms, and its marks are the means around their 10% and 90% points. Its count includes its share of the bonds, so a formally empty shell has one too.", "What a shell has below the lowest energy that is counted, as in the 2s bands of N, O and F, is left out, so its count can be short.", "Energies are from the valence-band top, and states are counted down to −12 eV, or −17 for K 3p. A shell may have gaps between its marks, so its centre is a mean and needn't be a level. Weight in a distant band can pull a mark far out, and the centre too.", "The shares of the highest filled and the lowest empty state are means over any states that are degenerate with them. Those within 0.3 eV can differ, since a flatter band nearby can outweigh that state.", "The rest of the states lies in shells that aren't named, such as most elements' outer s, or in no orbital, as between the atoms. Most metals' empty p shells aren't projected on, so their neighbours' counts and shares take in part of that weight.", "The remaining notes are on the crystal's structure and ground state.", "The gap in r²SCAN+rVV10 is typically 20 to 30% too narrow, by our tests."], "values": {"filled_shells": {"K 3p": {"electrons_per_atom": 6.0, "centre_eV": -11.33, "lower_mark_eV": -11.6, "upper_mark_eV": -11.1}, "Al 3p": {"electrons_per_atom": 0.8, "centre_eV": -5.86, "lower_mark_eV": -8.4, "upper_mark_eV": -1.7}, "H 1s": {"electrons_per_atom": 0.5, "centre_eV": -5.71, "lower_mark_eV": -8.5, "upper_mark_eV": -2.9}, "C 2p": {"electrons_per_atom": 2.3, "centre_eV": -5.27, "lower_mark_eV": -8.8, "upper_mark_eV": -1.8}, "O 2p": {"electrons_per_atom": 4.8, "centre_eV": -3.26, "lower_mark_eV": -7.4, "upper_mark_eV": -0.7}}, "shares_within_0.3_eV_of_the_valence_band_top_percent": {"O 2p": 78, "C 2p": 17, "H 1s": 1, "the rest": 4}, "shares_within_0.3_eV_of_the_conduction_band_bottom_percent": {"C 2p": 52, "O 2p": 31, "H 1s": 7, "the rest": 9}, "shares_of_the_highest_filled_state_percent": {"O 2p": 78, "C 2p": 16, "H 1s": 1, "the rest": 4}, "shares_of_the_lowest_empty_state_percent": {"C 2p": 52, "O 2p": 30, "H 1s": 7, "the rest": 11}}, "structure": {"cell": {"a": 7.206, "b": 9.246, "c": 9.442, "alpha": 64.2, "beta": 70.52, "gamma": 70.3}, "sites": [["K", "2i", 0.0478, 0.493, 0.2328], ["K", "2i", 0.4847, 0.2399, 0.9364], ["Al", "1a", 0, 0, 0], ["H", "1e", 0.5, 0.5, 0], ["H", "2i", 0.0619, 0.078, 0.5156], ["H", "2i", 0.253, 0.1213, 0.5553], ["H", "2i", 0.2408, 0.7606, 0.602], ["H", "2i", 0.3351, 0.4701, 0.5328], ["H", "2i", 0.36, 1.0163, 0.2734], ["H", "2i", 0.4315, 0.2885, 0.6342], ["H", "2i", 0.4033, 0.0201, 0.7803], ["H", "2i", 0.4403, 0.8278, 0.6108], ["C", "2i", 0.0417, 0.7833, 0.3311], ["C", "2i", 0.0562, 0.1388, 0.1703], ["C", "2i", 0.1096, 0.0817, 0.6117], ["C", "2i", 0.1485, 0.9128, 0.7465], ["C", "2i", 0.3026, 0.7832, 0.6798], ["C", "2i", 0.3429, 0.6284, 0.8235], ["O", "2i", 0.093, 0.8091, 0.1791], ["O", "2i", 0.109, 0.6516, 0.4328], ["O", "2i", 0.1382, 0.1804, 0.2386], ["O", "2i", 0.1374, 0.1225, 0.0331], ["O", "2i", 0.2186, 0.9265, 0.861], ["O", "2i", 0.2098, 0.5503, 0.9073], ["O", "2i", 0.3549, 0.396, 0.6397], ["O", "2i", 0.4783, 0.9288, 0.2601], ["O", "2i", 0.4826, 0.4117, 0.1411]], "relaxed_in": "r²SCAN+rVV10", "starting_structure": "a measured one from the Crystallography Open Database"}, "ground_state": {"method": "r²SCAN+rVV10", "program": "our DFT code", "energy_above_hull_meV_per_atom": 90, "magnetic_order": "none"}, "notes_on_the_results": {"notes": ["The highest energy at which K 3p holds most of the states is −11.09 eV, and the next band begins 0.25 eV above that."]}, "run_times": {"this_property": ["Our DFT code, r²SCAN+rVV10 single point with density of states (52 atoms, 36 k-points, 441-point k-mesh for the density of states): 3.1 min on 16 vCPUs (AMD EPYC)."]}}